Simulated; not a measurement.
{"formula": "YSbAs2", "space_group": "Pm", "property": "plasma frequency and Fermi velocity", "method": {"name": "r²SCAN+rVV10", "program": "The DFT code and BoltzTraP2 26.3.1", "known_error": "In our tests on 28 metals, its plasma frequencies missed the measured ones by 13% in the median and were mostly too high, most of all in the magnets Fe and FeSn, at 1.7 and 2.6 times the measured."}, "notes": ["BoltzTraP2 interpolated the bands from 12160 irreducible k-points. The sums over the Fermi surface are at 300 K, without spin–orbit coupling. The plasma frequency is Drude's, unscreened. All electrons are taken to have one mean free path λ, which isn't calculated. Correlations that make electrons heavier are left out."], "caution": "Some of these results are doubtful; see the notes after them.", "values": {"plasma_frequency_eV": 1.15, "rms_fermi_velocity_1e5_m_per_s": 5.63, "resistivity_times_mean_free_path_1e-16_ohm_m2": 221, "lowest_plasma_frequency_eV": 0.31, "highest_plasma_frequency_eV": 1.46, "resistivity_times_mean_free_path_along_best_axis_1e-16_ohm_m2": 150, "resistivity_times_mean_free_path_along_worst_axis_1e-16_ohm_m2": null}, "structure": {"cell": {"a": 4.19, "b": 4.089, "c": 5.928, "beta": 92.33}, "sites": [["Y", "1a", 0, 0, 0], ["Sb", "1b", 0.3947, 0.5, 0.5608], ["As", "1a", 0.9677, 0, 0.5072], ["As", "1b", 0.4931, 0.5, 0.0139]], "relaxed_in": "r²SCAN+rVV10", "starting_structure": "a calculated one from the Alexandria database"}, "ground_state": {"method": "r²SCAN+rVV10", "program": "dft", "energy_above_hull_meV_per_atom": 73, "magnetic_order": "none"}, "notes_on_the_results": {"notes": ["The plasma frequency is 1.46 eV along b, 1.33 along a and 0.31 normal to the ab plane, with a root mean square of 1.15. On their own k-mesh, these sums have 0.041 states per eV and atom at the Fermi level.", "The resistivity times λ is 150 × 10⁻¹⁶ Ω m² along a, 153 along b and 2700 normal to the ab plane, with a harmonic mean of 221. A product of over 999 isn't given as a value, since it is only rough, and the k-mesh's noise can make it far too low.", "In this method it has few carriers, whose number rests on a slight overlap of the bands, so these figures are only rough."]}, "run_times": {"this_property": ["r²SCAN+rVV10 single point with band energies (4 atoms, 420 k-points, bands at 215 k-points): 19 s on 4 vCPUs (AMD EPYC).", "r²SCAN+rVV10 single point with band energies, 12 runs (4 atoms, 420 k-points): from 6 s (bands at 320 k-points) to 31 s (bands at 3,040 k-points) on 16 vCPUs (AMD EPYC), summing to 3.5 min.", "BoltzTraP2, band interpolation and Boltzmann transport, 3 runs (4 atoms, 3 bands): from 4 s (215 irreducible k-points) to 19 s (1,505 irreducible k-points) on 4 vCPUs (AMD EPYC), summing to 30 s.", "BoltzTraP2, band interpolation and Boltzmann transport, 2 runs (4 atoms, 3 bands): 59 s (4,244 irreducible k-points) and 7.4 min (12,160 irreducible k-points) on 32 vCPUs.", "Together these used 5.5 vCPU-hours."]}}